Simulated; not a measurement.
{"formula": "MgNiAu2O6", "space_group": "C2/c", "property": "Mössbauer parameters", "of": {"nucleus": "197Au"}, "method": {"name": "r²SCAN", "program": "dft", "known_error": "Those of linear gold(I) were 11 to 38% too small, and those of square-planar gold(III) up to 1.9 mm/s off, most of all where the measured one is near zero. These runs use the DFT code's usual PAW data, as the ground state did."}, "notes": ["The hyperfine field rests on the calculated magnetic order, leaves out its orbital and dipolar parts, which can be as large, and isn't given as a value. It has hardly been tested at this nucleus, and may be several times off.", "Spin–orbit coupling is left out, which can move the gradients at and beside Au. In our tests it moved some heavy elements' by next to nothing, and Bi's in Bi₂Se₃ by over half.", "The gradients are those of the magnetic state, whose order, uneven filling of the orbitals or slight distortion can give a site a gradient or an asymmetry that the structure's symmetry forbids.", "Where the asymmetry is near 1, the signs and Vzz's axis say little.", "The remaining notes are on the crystal's structure and ground state.", "r²SCAN+U can choose the wrong magnetic order, or give one to a crystal that really has none."], "caution": "The crystal's structure or ground state is in some doubt; see the notes after the results.", "structure": {"cell": {"a": 9.96, "b": 9.462, "c": 4.948, "beta": 90.96}, "sites": [["Mg", "4e", 0, 0.1083, 0.25], ["Ni", "4e", 0, 0.5952, 0.25], ["Au", "8f", 0.2507, 0.1471, 0.7307], ["O", "8f", 0.1107, 0.0584, 0.9293], ["O", "8f", 0.1064, 0.4451, 0.0677], ["O", "8f", 0.1118, 0.2546, 0.5071]], "relaxed_in": "r²SCAN+U (U = 2.4 eV on Ni)", "starting_structure": "a calculated one from the Alexandria database"}, "values": {"sites": {"Au": {"isomer_shift_mm_per_s": null, "quadrupole_splitting_mm_per_s": 0.71, "Vzz_1e21_V_per_m2": 5.92, "asymmetry": 0.91, "Vzz_axis": "at 87° to its shortest bond (to O)", "contact_hyperfine_field_T": null}}}, "ground_state": {"method": "r²SCAN+U", "program": "dft", "energy_above_hull_meV_per_atom": 136, "magnetic_order": "ferrimagnetic"}, "notes_on_the_results": {"notes": ["The parameters are for atoms at rest. Velocities are for the γ ray of 77.3 keV. They are calculated without the U, on the structure and in the magnetic order that r²SCAN+U gave. The splitting has the sign of eQVzz, for the ground level's tabulated quadrupole moment Q of +547 mb (Stone, IAEA, INDC(NDS)-0833, 2021).", "At Au the isomer shift comes out as +1.70 mm/s.", "At Au the calculation gives a contact hyperfine field of size 8.1 T.", "By Löwdin's projections in the DFT code, Au's d orbitals hold 8.90 electrons, and dxy + dx²−y² − (dxz + dyz)/2 − dz² is −0.71, with z along the axis of Vzz. These counts move charge from anions to cations, so they compare only between sites with like neighbours, and to about 0.03 electron. A positive imbalance makes Vzz more positive, but uneven p orbitals, which aren't counted, often outweigh it.", "The isomer shift is against a source in Pt, from the density at the nucleus by a straight line that is fitted to the measured shifts of 12 sites. It misses those by nearly a fifth of their range, so the shift isn't given as a value.", "The remaining notes are on the crystal's structure and ground state.", "The electrons with a U may settle in several states, and this is the lowest that a search found in this cell.", "The crystal comes out as a metal with its U, which suits insulators: a U favours moments, and an order of charges or orbitals that would open a gap can be missed."]}, "run_times": {"this_property": ["r²SCAN single point with electric field gradients (20 atoms, 900 k-points, spin-polarised): 1.8 min on 16 vCPUs (Intel Xeon).", "r²SCAN single point with electric field gradients on a coarser k-mesh as a check (20 atoms, 384 k-points, spin-polarised): 61 s on 16 vCPUs (Intel Xeon).", "r²SCAN single point (20 atoms, 48 k-points, spin-polarised): 32 s on 4 vCPUs (AMD EPYC).", "r²SCAN single point, 2 runs (20 atoms, 384 k-points, spin-polarised): 1.7 to 1.9 min each on 16 vCPUs (AMD EPYC).", "Together these used 1.7 vCPU-hours."]}}